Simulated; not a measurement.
{"property": "adsorption energy", "adsorbate": "AlEt3", "adsorbate_name": "triethylaluminium", "adsorbate_formula": "C6H15Al", "surface": "bare monoclinic ZrO₂(-111)", "series": ["Adsorption of compounds of Al on bare monoclinic ZrO₂(-111), changing the ligands", "Adsorption of AlEt3 on bare oxides, changing the oxide", "Adsorption of AlEt3 on monoclinic ZrO₂(-111), changing how the surface is ended"], "definition": "The energy of the slab with one adsorbate, less those of the relaxed clean slab and the free adsorbate, so that a negative one means binding. It has no zero-point, thermal or spin–orbit term.", "method": "Plane-wave PAW DFT, with a dipole correction and Gaussian smearing of 0.01 eV, extrapolated to none. r²SCAN+rVV10 relaxed the slabs at a cutoff of 570 eV with the Γ point. rev-vdW-DF2, RPBE-D3, HSE06-D3 and ωB97M-V are self-consistent single points on those structures, at 510 eV (570 for ωB97M-V). D3 is the dftd3 library's, with zero damping for RPBE and Becke–Johnson damping for HSE06. The free adsorbate is in a box, at Γ, relaxed from a conformer that the learned potential OrbMol chose. The DFT code's cutoffs are the middle of a smooth edge, and its single points have its search for lower electronic states. The slab's runs have no spin, and that with the adsorbate was tested for a magnetic state.", "slab": "The slab was cut from the bulk crystal, with 3 trilayers, of which the lowest is held. Its back is bare and relaxed. Its cell has 72 O and 36 Zr, and one adsorbate on one side, which is 0.75 per nm².", "search": "The learned potential PET-MAD with D3 and another learned potential proposed poses from 240 starts and 48 further moves. DFT took a few steps in 10 trials, and went on to relax 3. The search was for the whole molecule, and didn't look for its reactions, whose products may lie much lower. Starts were put in contact, so a barrier may lie between the gas and a structure here.", "known_errors": "Against 25 measured energies of small molecules on bare MgO, TiO₂ and ZnO, r²SCAN+rVV10 passed our check. It missed them by 0.12 eV on average (20% of their mean), always binding too strongly, and changes between like cases by 0.08 eV (23%). The other methods' errors in the energies were 9% in rev-vdW-DF2, 17% in RPBE-D3, 24% in HSE06-D3 and 19% in ωB97M-V. None of those adsorbates had Al, so this case counts as unchecked. In 76 adsorptions of molecules on silicon and, less often, its oxide and nitride, mostly weak ones, the mean differences from our values corrected to CCSD(T) were 8% (0.05 eV) for r²SCAN+rVV10, 10% for rev-vdW-DF2, 12% for ωB97M-V, 15% for RPBE-D3 and 17% for HSE06-D3. In 70 random cases, two searches that were at least as thorough as this one differed by over 0.05 eV in five (by up to 1.2 eV, or about 50%), and in a sixth only one of them found a minimum with the molecule whole. So a lower structure is missed in a few per cent or more. In 25 cases, 1.3 to 2 times the area moved the energy by 0.02 eV on average (1%), and 0.19 at most. In 27 cases on nine crystalline faces, a slab half as thick again moved it by 0.01 eV on average (1%) and 0.08 at most, but on rutile TiO₂(110) the thickness moved it by up to 0.3 eV (12%).", "notes": ["The energies count from a single molecule, but its vapour can be largely dimers or larger clusters, from which it would bind less strongly."], "adsorption_energy_eV": {"r²SCAN+rVV10": -2.63, "rev-vdW-DF2": -2.18, "RPBE-D3": -2.16, "HSE06-D3": -2.82, "ωB97M-V": -2.71}, "agreement": "The 5 functionals agree on the sign. They span 0.66 eV, or 25% of r²SCAN+rVV10's value.", "log10_of_the_desorption_rate_per_s": {"about": "Only an estimate, which takes the binding energy for the barrier. Its prefactor of 1e16 per second is assumed, and could be off by two or three powers of ten. Each 0.1 eV of error in the energy is about another, and r²SCAN+rVV10 mostly binds too strongly, so the true rate is probably higher, and may lie outside the range. A reaction may come first.", "150 °C": {"r²SCAN+rVV10": -15, "range_over_the_functionals": [-18, -10]}, "300 °C": {"r²SCAN+rVV10": -7, "range_over_the_functionals": [-9, -3]}}, "in_r²SCAN+rVV10": {"geometry": {"about": "A bond here is a distance within 0.4 Å of the sum of two covalent radii, or 0.3 Å with H.", "binding": "Its Al is bonded to 1 O of the surface; 1 of its C is bonded to 1 Zr of the surface.", "bonds_to_the_surface": {"adsorbate Al (which had bonds to 3 C) to surface O (which had bonds to 2 Zr)": {"ang": [1.79], "bond_index_ICOBI": [0.55]}, "adsorbate C (which had bonds to 1 C, 2 H and 1 Al) to surface Zr (which had bonds to 6 O)": {"ang": [2.68], "bond_index_ICOBI": [0.26]}}, "height_of_its_lowest_C_over_the_outermost_O_ang": 1.64, "its_most_changed_bonds_free_and_adsorbed_ang": {"Al–C": [[1.963, 2.098], [1.963, 2.0], [1.963, 1.979]], "C–H": [[1.092, 1.102], [1.093, 1.102], [1.099, 1.107], [1.098, 1.105]]}, "angles_free_and_adsorbed_deg": {"at its bonded Al": [[119.9, 120.0, 120.1], [105.9, 114.8, 117.0]]}, "largest_move_in_the_slab_but_for_H_ang": {"O": 0.18}, "shortest_distance_to_its_periodic_images_ang": 5.62}, "parts_of_the_energy_eV": {"straining_the_slab": 0.5, "straining_the_adsorbate": 0.9, "between_its_periodic_images_without_the_slab": -0.01, "joining_the_two_in_those_shapes": -4.02}, "rVV10's_term_within_the_whole_eV": -0.68, "bader_charges_e": {"net_on_the_adsorbate's_atoms": 0.11, "at_its_closest_bonds_before_and_after": {"adsorbate Al (which had bonds to 3 C)": [2.32, 2.43], "surface O (which had bonds to 2 Zr)": [-1.21, -1.45], "adsorbate C (which had bonds to 1 C, 2 H and 1 Al)": [-0.7, -0.68], "surface Zr (which had bonds to 6 O)": [2.65, 2.66]}}, "dipole_of_the_free_adsorbate_debye": 0.01, "shift_of_the_vacuum_level_on_adsorption_eV": 0.01, "structure": {"about": "In Å, from the slab's nearest atom, with z along the outward normal.", "cell_ang": [[11.97, 0.0, 0.0], [-4.981, 11.115, 0.0], [0.0, 0.0, 30.0]], "adsorbate": ["Al -0.54 -0.27 1.68", "C -3.73 0.62 1.64", "C -2.24 0.95 1.78", "H -4.34 1.12 2.39", "H -4.15 0.98 0.68", "H -3.92 -0.46 1.70", "H -2.01 0.79 2.85", "H -2.10 2.03 1.69", "C 0.39 -3.06 1.85", "C -0.89 -2.22 1.96", "H 1.04 -2.90 2.72", "H 0.21 -4.14 1.78", "H 1.00 -2.76 0.99", "H -1.65 -2.61 1.25", "H -1.36 -2.43 2.93", "C 1.33 1.89 2.28", "C 0.81 0.57 2.86", "H 1.78 1.73 1.30", "H 0.53 2.63 2.15", "H 2.10 2.37 2.90", "H 0.41 0.74 3.87", "H 1.65 -0.12 2.99"], "nearest_atoms_of_the_slab": ["O 0.00 0.00 0.00", "O -2.77 2.92 -0.49", "Zr -2.22 -2.98 -1.16", "O -0.20 -2.40 -1.31", "O -5.87 1.31 -1.26", "Zr -4.70 -0.52 -1.43", "O -2.77 -0.97 -0.65", "Zr -1.67 1.01 -0.84", "O 3.50 2.78 -0.56", "Zr 0.94 -4.22 -1.42", "O -3.46 1.07 -2.12", "Zr -4.65 2.98 -1.45", "O -0.96 -4.74 -0.89", "O 2.83 -4.62 -0.55", "O 2.89 -0.84 -0.47", "Zr 1.61 3.18 -1.42", "O -3.43 -4.55 -0.46", "O -0.32 2.63 -0.89", "Zr 1.07 -0.78 -1.55", "O -5.74 3.77 -0.01", "O 2.04 1.17 -1.96", "O 2.18 -2.64 -2.16", "Zr 4.09 0.73 -1.16", "O -6.61 -1.03 -0.87", "Zr 4.06 -2.74 -0.89", "Zr -1.56 4.44 -1.17"]}}, "orbital_levels_from_the_vacuum_eV": {"about": "A thin slab's edges differ from a thick crystal's, and may be those of either face. An empty level within 1.2 eV of the vacuum is left out.", "r²SCAN+rVV10": {"clean_slab_over_the_whole_zone": {"highest_filled": -6.85, "lowest_empty": -2.74}, "free_adsorbate": {"highest_filled": -5.91}, "with_the_adsorbate_on_the_mesh": {"highest_filled": -5.67, "lowest_empty": -2.72, "shares_of_those_on_the_adsorbate": [0.95, 0.01]}}, "HSE06": {"clean_slab_over_the_whole_zone": {"highest_filled": -7.54, "lowest_empty": -2.34}, "free_adsorbate": {"highest_filled": -6.54}, "with_the_adsorbate_on_the_mesh": {"highest_filled": -6.26, "lowest_empty": -2.36, "shares_of_those_on_the_adsorbate": [0.95, 0.01]}}}, "runs_below": "They are those on the slab with its adsorbate, and any that ran out of memory. The references' had like inputs, and are left out with their warnings. The first steps were stopped after six on purpose, which the DFT code can call a failure.", "run_times": ["relaxations with a learned potential, and not DFT (130 atoms): 49 s on one shared H100.", "search for poses with the learned potential PET-MAD-S 1.6.0 and D3 (130 atoms): 1,513 s on 16 vCPUs (AMD EPYC).", "r²SCAN+rVV10 first steps from several poses in the DFT code, 3 runs (130 atoms): 281 to 811 s each on 8 vCPUs (AMD EPYC, Intel Xeon).", "r²SCAN+rVV10 relaxation, 3 runs (130 atoms): 149 to 351 s each on 8 vCPUs (AMD EPYC).", "r²SCAN+rVV10 single point, 2 runs (130 atoms): 267 to 342 s each on 8 vCPUs (AMD EPYC).", "rev-vdW-DF2 and RPBE single points (130 atoms): 63 s on 8 vCPUs (AMD EPYC).", "HSE06 single point (130 atoms): 14 s on one H200.", "ωB97M-V single point (130 atoms): 32 s on one H200."]}